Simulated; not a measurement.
{"material": "amorphous SiO₂/largely crystalline HfO₂ with an oxide layer of 75% Ta and 25% Mg", "family": "dipole layers between amorphous silica and largely crystalline hafnia", "design": {"dopant": "Mg", "codopant": "Ta", "share": 75}, "added_cations_1e14_per_cm2": {"Mg": 1.81, "Ta": 5.44}, "method": "Learned potentials made this structure. NEP89 quenched the two films, and PET-MAD relaxed them, and then, with every mass set to 25 u, melted the middle of the stack at 5000 K, held it at 3200 K for 4.5 ps, cooled it to 1400 K in 9 ps and then to 100 K, and relaxed it. r²SCAN at 500 eV (PAW, Γ point, dipole correction) then relaxed it for up to 12 steps, towards 0.12 eV/Å. Atoms tagged 0 stayed where the potentials put them, and those tagged 2 moved as one body. The undoped stacks' and crystalline oxides' values were calculated beforehand in the DFT code, with the same PAW files. A threshold shift is the vacuum step of a blank, which is the same stack with a layer of HfO₂, less this stack's.", "check_against_measurements": "This method missed its check: for six elements, differences between mean shifts were 0.32 V off, where 0.25 was allowed and predicting no change gives 0.44. That supports a large change's direction, and not its size. The other quantities are unchecked.", "limits": "There is no silicon channel, gate metal or fixed charge, and the layer was put at the interface by hand. The potentials have no explicit long-range electrostatics. PET-MAD's energies favour large dipoles more than r²SCAN's do, so it probably exaggerates differences between layers. The slab's free faces can set its gap. The melt's height is fixed by an assumed volume for each oxide, which the added thickness mostly repeats.", "note": "This is one small glass. Its step scatters from glass to glass by 0.6 to 1.2 V, depending on the layer, so only the mean of many is a prediction. A state's shares are as the DFT code divides it among the atoms, and another division would give other shares.", "zero_of_the_shifts": "The blank only adds HfO₂ to HfO₂, which should shift nothing, yet its vacuum step lies 0.26 ± 0.05 V from that of the stack with no layer, for an unknown cause. So the zero of these shifts is unsure by about that much, and those from the blank were mostly more negative than the measured ones. This layer's mean shift is negative from the blank and positive from the stack with no layer, so the calculation doesn't show which way it moves a threshold.", "threshold_shift_of_all_cells_V": {"mean": -0.148, "standard_error": 0.067, "cells": 127, "mean_from_the_stack_with_no_layer": 0.116}, "r2SCAN": {"vacuum_step_hafnia_less_silica_eV": -1.868, "slab_gap_eV": 3.564, "highest_filled_state_shares": {"O": 0.94, "Si": 0.04, "Hf": 0.01, "Ta": 0.0, "Mg": 0.01}, "lowest_empty_state_shares": {"O": 0.37, "Si": 0.0, "Hf": 0.28, "Ta": 0.34, "Mg": 0.0}, "threshold_shift_V": 0.014, "largest_force_left_eV_per_angstrom": 0.061, "dopants": {"Mg": {"effective_coordination_number": 4.59, "oxygen_bond_angstrom": 2.134, "share_of_its_oxygens_on_Si": 0.7, "share_of_its_oxygens_on_Hf": 0.4}, "Ta": {"effective_coordination_number": 4.8, "oxygen_bond_angstrom": 1.919, "share_of_its_oxygens_on_Si": 0.23, "share_of_its_oxygens_on_Hf": 0.62}}, "Si_O_Si_bridges": 43, "oxygens_on_one_Si": 10, "O_O_bonds": 0}, "structure_from_the_learned_potentials": {"cell_angstrom": [10.5, 10.5, 29.0], "elements": "O O O O O O O O O O Si O O Si O Si O Si Si Si O O Si O Si Si O O O O O O O O O Si Si Si Si O O O O Si Si Si Si O O O O O O Si O Si Si Si O Si Si O O O Si O O O O O O O Hf O O Hf O O O Hf Hf O Hf O Hf Hf Hf Hf O Hf O O Hf O O O Hf Hf Hf O O O O O O O O O O O O Hf Hf O Hf Hf O O O Hf O O Hf O O O O O Hf O O O O O O Hf O O Hf O O O O Hf O O O O O Ta Ta Ta Mg Mg O O O O Ta O O O O Ta O O Ta O O", "tags": "0000001010011001100101110011100000010111111100110101001010111010101111111112112222111122112121221122222111122212112212111111212121221221221122221111111111111111111111111", "positions_angstrom": [[5.554, 1.892, 6.092], [6.562, 4.452, 5.584], [10.26, 9.547, 7.529], [0.335, 1.472, 8.648], [4.855, 10.169, 7.456], [3.696, 0.195, 5.116], [9.359, 5.185, 10.125], [0.95, 10.071, 5.202], [1.043, 8.475, 12.307], [6.982, 8.707, 7.557], [5.445, 3.518, 6.386], [2.178, 5.07, 16.215], [4.509, 0.905, 11.359], [2.313, 3.588, 6.02], [0.058, 5.784, 7.795], [3.889, 7.245, 9.759], [3.529, 5.665, 9.678], [0.138, 5.9, 6.18], [1.889, 1.726, 8.252], [5.964, 6.409, 11.401], [4.656, 7.613, 8.362], [0.44, 7.12, 10.065], [3.734, 5.512, 13.312], [7.595, 3.571, 9.704], [2.177, 0.62, 5.576], [10.296, 10.442, 8.858], [5.154, 2.763, 16.393], [1.964, 1.099, 12.106], [9.474, 2.462, 10.874], [8.821, 9.131, 5.499], [3.919, 3.954, 5.928], [5.776, 3.847, 7.976], [0.394, 7.495, 5.831], [2.238, 0.575, 7.184], [6.264, 9.827, 5.316], [5.833, 0.061, 11.122], [7.304, 8.705, 5.944], [3.064, 1.638, 11.114], [0.203, 5.677, 9.41], [0.406, 4.85, 13.492], [8.764, 0.268, 9.313], [6.354, 5.69, 9.992], [2.686, 8.266, 10.052], [2.698, 4.684, 10.69], [7.601, 5.665, 6.026], [6.919, 4.729, 8.78], [8.688, 1.069, 10.697], [6.334, 9.698, 12.389], [7.612, 5.646, 7.649], [4.879, 7.528, 11.0], [9.173, 5.46, 5.58], [9.292, 0.099, 11.868], [2.057, 3.175, 7.567], [10.387, 9.056, 5.987], [0.598, 9.736, 10.036], [5.102, 0.3, 5.972], [7.781, 7.397, 13.518], [5.566, 8.991, 8.322], [1.276, 4.572, 9.935], [1.203, 8.396, 10.7], [8.722, 3.901, 10.852], [7.103, 7.134, 5.489], [8.44, 4.272, 12.413], [1.957, 2.213, 5.153], [9.344, 4.881, 13.686], [1.336, 4.87, 5.67], [5.852, 9.699, 9.756], [7.28, 7.094, 12.017], [9.373, 0.895, 14.243], [2.615, 5.531, 12.091], [2.802, 1.428, 9.516], [7.132, 1.169, 11.214], [3.1, 8.256, 19.324], [8.07, 9.668, 19.706], [8.352, 6.8, 20.249], [1.403, 7.201, 22.352], [8.723, 4.388, 15.118], [4.662, 7.153, 16.231], [8.403, 5.836, 23.828], [10.153, 4.536, 23.457], [4.905, 1.952, 22.355], [4.905, 5.833, 23.824], [10.256, 2.804, 19.275], [8.779, 1.728, 20.195], [9.978, 10.157, 19.81], [6.502, 6.034, 19.663], [6.651, 9.785, 23.454], [6.656, 4.54, 23.455], [7.922, 1.57, 16.401], [6.358, 0.096, 19.795], [6.652, 8.312, 22.062], [9.965, 3.024, 17.247], [1.402, 1.95, 22.356], [1.152, 4.468, 19.685], [1.402, 8.641, 23.877], [8.401, 0.583, 23.831], [2.678, 7.001, 16.197], [10.233, 6.115, 19.66], [10.151, 9.787, 23.455], [3.154, 3.062, 22.07], [10.153, 3.062, 22.069], [8.4, 8.642, 23.874], [4.906, 3.392, 23.881], [1.627, 6.985, 20.267], [4.27, 0.314, 15.406], [5.043, 4.533, 19.96], [4.875, 1.812, 20.212], [4.9, 0.583, 23.827], [10.153, 8.312, 22.065], [3.153, 8.314, 22.065], [8.238, 6.92, 16.571], [8.402, 7.2, 22.349], [3.008, 0.804, 19.809], [9.304, 9.607, 16.541], [4.902, 7.201, 22.35], [3.154, 4.536, 23.457], [2.984, 6.531, 18.229], [1.404, 5.832, 23.825], [0.768, 7.599, 15.652], [5.399, 3.137, 18.509], [9.07, 4.44, 19.291], [1.388, 1.895, 20.268], [9.842, 1.056, 16.221], [3.831, 4.212, 14.293], [8.404, 3.393, 23.881], [10.238, 8.237, 18.747], [10.15, 5.784, 21.869], [1.754, 9.698, 19.85], [8.403, 1.95, 22.356], [6.624, 1.163, 14.229], [1.402, 3.39, 23.884], [3.145, 0.534, 21.87], [4.536, 9.713, 19.65], [3.153, 5.785, 21.87], [10.149, 0.534, 21.871], [3.042, 5.204, 19.728], [4.902, 8.641, 23.878], [6.65, 0.535, 21.87], [8.76, 4.656, 17.083], [4.663, 7.041, 20.239], [1.4, 0.582, 23.829], [6.655, 5.785, 21.867], [6.656, 3.063, 22.067], [3.151, 9.788, 23.455], [6.824, 4.577, 18.046], [10.434, 0.792, 18.286], [3.332, 3.278, 11.115], [8.316, 8.904, 13.885], [2.753, 8.946, 17.252], [6.16, 1.064, 16.049], [3.278, 3.615, 16.03], [6.37, 7.771, 16.412], [1.038, 6.72, 13.377], [0.665, 0.025, 13.038], [3.018, 6.72, 14.169], [1.105, 0.001, 15.307], [3.55, 3.828, 18.071], [6.373, 7.432, 18.28], [7.891, 0.1, 13.249], [2.162, 2.203, 15.841], [6.192, 1.22, 18.176], [3.148, 1.098, 17.897], [6.376, 9.633, 16.375], [2.697, 0.202, 16.299], [10.247, 5.949, 17.609], [6.625, 7.122, 14.586], [9.865, 7.886, 16.887], [5.188, 5.553, 12.562], [9.132, 6.54, 13.697]]}, "structure_after_r2SCAN": {"cell_angstrom": [10.5, 10.5, 29.0], "elements": "O O O O O O O O O O Si O O Si O Si O Si Si Si O O Si O Si Si O O O O O O O O O Si Si Si Si O O O O Si Si Si Si O O O O O O Si O Si Si Si O Si Si O O O Si O O O O O O O Hf O O Hf O O O Hf Hf O Hf O Hf Hf Hf Hf O Hf O O Hf O O O Hf Hf Hf O O O O O O O O O O O O Hf Hf O Hf Hf O O O Hf O O Hf O O O O O Hf O O O O O O Hf O O Hf O O O O Hf O O O O O Ta Ta Ta Mg Mg O O O O Ta O O O O Ta O O Ta O O", "tags": "0000001010011001100101110011100000010111111100110101001010111010101111111112112222111122112121221122222111122212112212111111212121221221221122221111111111111111111111111", "positions_angstrom": [[5.554, 1.892, 6.092], [6.562, 4.452, 5.584], [10.26, 9.547, 7.529], [0.335, 1.472, 8.648], [4.855, 10.169, 7.456], [3.696, 0.195, 5.116], [9.359, 5.166, 10.108], [0.95, 10.071, 5.202], [1.075, 8.432, 12.289], [6.982, 8.707, 7.557], [5.445, 3.518, 6.386], [2.242, 4.913, 16.15], [4.546, 0.906, 11.342], [2.313, 3.588, 6.02], [0.058, 5.784, 7.795], [3.893, 7.221, 9.749], [3.523, 5.646, 9.636], [0.138, 5.9, 6.18], [1.889, 1.726, 8.252], [5.971, 6.371, 11.386], [4.656, 7.613, 8.362], [0.447, 7.088, 10.072], [3.772, 5.392, 13.256], [7.59, 3.554, 9.691], [2.177, 0.62, 5.576], [10.296, 10.442, 8.858], [5.212, 2.628, 16.306], [2.007, 1.071, 12.098], [9.486, 2.447, 10.847], [8.821, 9.131, 5.499], [3.919, 3.954, 5.928], [5.776, 3.847, 7.976], [0.394, 7.495, 5.831], [2.238, 0.575, 7.184], [6.264, 9.827, 5.316], [5.841, 0.017, 11.136], [7.304, 8.705, 5.944], [3.09, 1.618, 11.096], [0.205, 5.658, 9.4], [0.447, 4.746, 13.408], [8.759, 0.263, 9.292], [6.341, 5.68, 9.97], [2.692, 8.244, 10.032], [2.705, 4.652, 10.641], [7.601, 5.665, 6.026], [6.919, 4.729, 8.78], [8.713, 1.053, 10.679], [6.332, 9.638, 12.392], [7.612, 5.646, 7.649], [4.863, 7.478, 11.016], [9.173, 5.46, 5.58], [9.356, 0.073, 11.815], [2.057, 3.175, 7.567], [10.387, 9.056, 5.987], [0.605, 9.712, 10.018], [5.102, 0.3, 5.972], [7.855, 7.328, 13.439], [5.566, 8.991, 8.322], [1.272, 4.542, 9.913], [1.214, 8.373, 10.68], [8.726, 3.877, 10.822], [7.103, 7.134, 5.489], [8.432, 4.23, 12.379], [1.957, 2.213, 5.153], [9.39, 4.795, 13.622], [1.336, 4.87, 5.67], [5.866, 9.669, 9.765], [7.318, 7.046, 11.95], [9.426, 0.806, 14.187], [2.641, 5.484, 12.051], [2.807, 1.402, 9.506], [7.172, 1.104, 11.247], [3.198, 8.088, 19.238], [8.172, 9.524, 19.598], [8.442, 6.629, 20.152], [1.496, 7.007, 22.254], [8.782, 4.276, 15.044], [4.749, 6.963, 16.183], [8.496, 5.641, 23.729], [10.246, 4.342, 23.358], [4.998, 1.758, 22.257], [4.998, 5.638, 23.726], [10.349, 2.643, 19.182], [8.879, 1.563, 20.102], [10.093, 9.989, 19.701], [6.588, 5.872, 19.56], [6.744, 9.59, 23.356], [6.749, 4.345, 23.356], [7.992, 1.405, 16.362], [6.455, -0.072, 19.687], [6.744, 8.118, 21.964], [10.029, 2.873, 17.158], [1.495, 1.756, 22.258], [1.236, 4.294, 19.582], [1.495, 8.447, 23.779], [8.494, 0.389, 23.733], [2.751, 6.844, 16.137], [10.321, 5.949, 19.561], [10.244, 9.592, 23.357], [3.247, 2.868, 21.972], [10.246, 2.868, 21.97], [8.493, 8.448, 23.776], [4.999, 3.198, 23.783], [1.722, 6.802, 20.172], [4.328, 0.161, 15.328], [5.124, 4.367, 19.869], [4.961, 1.641, 20.122], [4.992, 0.389, 23.728], [10.246, 8.118, 21.966], [3.246, 8.119, 21.966], [8.295, 6.78, 16.498], [8.495, 7.006, 22.251], [3.101, 0.633, 19.705], [9.391, 9.467, 16.46], [4.995, 7.006, 22.252], [3.247, 4.342, 23.359], [3.073, 6.367, 18.149], [1.497, 5.637, 23.727], [0.841, 7.446, 15.572], [5.466, 2.988, 18.415], [9.161, 4.276, 19.203], [1.476, 1.71, 20.176], [9.913, 0.934, 16.142], [3.848, 4.064, 14.203], [8.497, 3.199, 23.783], [10.336, 8.081, 18.652], [10.243, 5.589, 21.771], [1.854, 9.526, 19.766], [8.496, 1.755, 22.258], [6.694, 1.102, 14.173], [1.495, 3.196, 23.786], [3.238, 0.34, 21.772], [4.63, 9.549, 19.542], [3.246, 5.591, 21.772], [10.242, 0.34, 21.773], [3.124, 5.03, 19.632], [4.996, 8.446, 23.78], [6.743, 0.34, 21.772], [8.83, 4.508, 17.001], [4.746, 6.863, 20.149], [1.493, 0.388, 23.731], [6.748, 5.59, 21.769], [6.749, 2.869, 21.969], [3.244, 9.593, 23.357], [6.898, 4.431, 17.961], [10.55, 0.638, 18.19], [3.355, 3.256, 11.073], [8.404, 8.83, 13.764], [2.831, 8.791, 17.173], [6.226, 0.93, 15.972], [3.314, 3.443, 15.947], [6.435, 7.636, 16.339], [1.078, 6.636, 13.332], [0.733, -0.045, 13.012], [3.09, 6.599, 14.134], [1.179, -0.158, 15.199], [3.612, 3.665, 17.991], [6.458, 7.308, 18.22], [7.944, 0.036, 13.17], [2.156, 2.059, 15.776], [6.245, 1.072, 18.086], [3.21, 0.955, 17.8], [6.45, 9.498, 16.277], [2.756, 0.045, 16.207], [10.311, 5.797, 17.519], [6.7, 7.052, 14.506], [9.93, 7.741, 16.795], [5.233, 5.47, 12.533], [9.195, 6.458, 13.639]]}, "run_times": ["melt and quench of 2 cells with the learned potential PET-MAD, 64 runs (169 atoms): 2,224 to 4,476 s each on 4 vCPUs (AMD EPYC, Intel Xeon).", "r²SCAN relaxation, 128 runs (169 atoms): 119 to 1,225 s each on 16 vCPUs (AMD EPYC, Intel Xeon).", "HSE06 single point, 4 runs (169 atoms): 440 to 830 s each on 16 vCPUs (AMD EPYC, Intel Xeon)."]}